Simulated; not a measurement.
{"formula": "K2AgVS4", "space_group": "Fddd", "property": "an insulator's gap by self-consistent GW, with excitons in the screening", "method": {"name": "QSGW with the vertex, starting from the crystal as relaxed in r²SCAN+rVV10", "program": "VASP 6.6.1; our DFT code", "as_run": ["QSGW with the vertex, by VASP on top of our DFT code's G₀W₀, on the structure that r²SCAN+rVV10 relaxed in our DFT code, without spin–orbit coupling or phonons. Starting from HSE06, the levels and orbitals are iterated in both G and the screening, first plainly and then with the attraction between electrons and holes in the screening."], "in_general": "Quasiparticle self-consistent GW, with a vertex that adds the attraction between electrons and holes to its screening, and so removes most of plain QSGW's excess. A like method missed measured gaps by 0.3 eV on average over 101 crystals (Großmann and colleagues, 2025). Spin–orbit coupling and phonons, which both narrow gaps, are left out. Our DFT code calculates the first step and VASP the further cycles. Our own scripts extrapolate the first step in plane waves and k-points, add the cycles' change, corrected for their coarse mesh, and interpolate onto denser bands.", "caveats": ["The vertex's step is from 3 k-points, with 54 filled bands and 61 empty ones. The numerical error is about ±0.32 eV, its largest part from the vertex's bands and cycles."]}, "notes": ["QSGW with the vertex, by VASP on top of our DFT code's G₀W₀, on the structure that r²SCAN+rVV10 relaxed in our DFT code, without spin–orbit coupling or phonons. Starting from HSE06, the levels and orbitals are iterated in both G and the screening, first plainly and then with the attraction between electrons and holes in the screening.", "The attraction between electrons and holes makes the electrons screen more strongly, and that is what narrows the gap."], "values": {"band_gap_by_QSGW_with_the_vertex_in_eV": null, "least_direct_gap_by_QSGW_with_the_vertex_in_eV": null}, "structure": {"origin_choice": 2, "cell": {"a": 5.765, "b": 12.811, "c": 21.943}, "sites": [["K", "16g", 0.125, 0.125, 0.443], ["Ag", "8a", 0.125, 0.125, 0.125], ["V", "8b", 0.125, 0.125, 0.625], ["S", "32h", 0.0787, 0.2733, 0.9332]], "relaxed_in": "r²SCAN+rVV10", "starting_structure": "a measured one from the Crystallography Open Database"}, "notes_on_the_results": {"notes": ["Band gap by QSGW with the vertex: not settled. It is roughly 2.5 eV, but the error is too large to count it.", "Between the two edge states HSE06 gives a gap of 2.32 eV, one step of GW from it gives 2.83, QSGW gives 2.85 and QSGW with the vertex gives 2.52."]}, "run_times": {"this_calculation": ["Our DFT code, G₀W₀@HSE06 quasiparticle energies with their ground state, 2 runs (16 atoms, 994 bands, 100 eV screening cutoff): 31 s (9 k-points) and 66 s (15 k-points) on 16 vCPUs (Intel Xeon).", "Our DFT code, G₀W₀@r²SCAN quasiparticle energies with their ground state, 2 runs (16 atoms, 3 k-points): 22 s (994 bands, 100 eV screening cutoff) and 43 s (1,064 bands, 105 eV screening cutoff) on 4 vCPUs (AMD EPYC).", "Our DFT code, G₀W₀@r²SCAN quasiparticle energies with their ground state (16 atoms, 3 k-points, 2,024 bands, 165 eV screening cutoff): 21 s on 16 vCPUs (AMD EPYC).", "Our DFT code, G₀W₀@r²SCAN quasiparticle energies with their ground state (16 atoms, 3 k-points, 3,931 bands, 260 eV screening cutoff): 57 s on 60 vCPUs (AMD EPYC).", "Our DFT code, r²SCAN+rVV10 single point with band energies (16 atoms, 32 k-points, bands at 5 k-points): 10 s on 4 vCPUs (AMD EPYC)."]}}